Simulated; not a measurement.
{"series": "Wet etching of Si(GeH₃)(SiH₃)(OH)–SiH₃, with 3 further water molecules", "what_changes": "the etchant", "about": "These values are gathered from the members' own records, and the series may have further members that aren't given here. A pair of members is compared in the methods that have both. The methods disagree on it if two put it in opposite orders, each by more than any stated margin, and it's otherwise too close to tell if one is within that margin. Signs are counted likewise. A percentage is null where the mean size is within the margin. Agreement between methods doesn't show that they're right.", "quantities": [{"quantity": "the free-energy barrier at 25 °C, in kJ/mol, as the largest rise from the separate reactants, their complex or an intermediate", "methods_and_checks": ["Each cluster is a free molecule, whose name gives the bond that breaks after a dash, or as atoms 1 and 2 of its SMILES, and one step's rate isn't a film's etch rate. The functionals' values are def2-TZVPD single points by PySCF 2.15.1, in SMD water unless another continuum is named, on B3LYP-D4's structures, which a learned potential proposed, and with B3LYP-D4's vibrations. Any CCSD(T) is Psi4 1.11's DLPNO, with MP2's correction to the basis limit and ωB97M-V's solvation. The separate reactants are the cluster alone, and the etchant with its waters, each at 1 mol/L but for water, which is pure. Every method's barrier is along the path whose top is the lowest found by ωB97M-V, though it may start from a minimum beside that path, and every method's highest free energy is on that same path, which needn't be the lowest by the other methods. These calculations missed their check against measurements. ωB97M-V's barriers are 13 kJ/mol (17%) off on average for molecules in water, and order 49 of 53 clearly different pairs rightly, but its differences are about as far off as the measured ones are large. Against films' etch rates it's 27 kJ/mol (30%) off for Si, Ge and their compounds, and 44 (54%) too low for metals' oxides. It orders only 24 of 35 clear pairs of films rightly, and wrongly makes nitride faster than silica in dilute HF, and Ge slower than Si in H₂O₂.", {"for": ["H₂O₂, as an oxidant", "HO₂⁻, as an oxidant", "peracetic acid, as an oxidant"], "about": "In our oxidations by peroxides, ωB97M-V is on average 14 kJ/mol (about 12% of the barrier) above CCSD(T) at 100 highest saddles whose O–O is over 1.7 Å, by up to 49, but on average level with it at 292 shorter ones. So a barrier with a long O–O is probably too high, and its choice between two mechanisms with unlike O–O lengths is unreliable."}, {"for": ["H₂O₂, as an oxidant", "HO₂⁻, as an oxidant", "peracetic acid, as an oxidant"], "about": "The products' complex is the lowest oxidised form that was found, which may lie further steps beyond the last saddle."}], "members": [{"member": "water", "note": "Direct.", "ωB97M-V": 108.0, "PBE0-D3(BJ)": 109.4, "r²SCAN-D4": 107.3, "LC-ωPBE-D3(BJ)": 122.9, "ωB97M-V in C-PCM": 120.9}, {"member": "HF", "note": "Associative.", "ωB97M-V": 90.4, "PBE0-D3(BJ)": 94.7, "r²SCAN-D4": 92.0, "LC-ωPBE-D3(BJ)": 107.8, "ωB97M-V in C-PCM": 105.1}, {"member": "F⁻", "note": "Associative.", "ωB97M-V": 64.5, "PBE0-D3(BJ)": 73.5, "r²SCAN-D4": 69.3, "LC-ωPBE-D3(BJ)": 89.8, "ωB97M-V in C-PCM": 58.1}, {"member": "HF₂⁻", "note": "Associative. Its record lists a doubt.", "ωB97M-V": 80.0, "PBE0-D3(BJ)": 85.4, "r²SCAN-D4": 76.8, "LC-ωPBE-D3(BJ)": 103.0, "ωB97M-V in C-PCM": 74.2}, {"member": "H₂O₂, as an oxidant", "note": "Oxidation in several steps.", "ωB97M-V": 105.9, "PBE0-D3(BJ)": 91.1, "r²SCAN-D4": 61.6, "LC-ωPBE-D3(BJ)": 126.4, "ωB97M-V in C-PCM": 113.5}, {"member": "HO₂⁻, as an oxidant", "note": "Oxidation in several steps.", "ωB97M-V": 32.9, "PBE0-D3(BJ)": 43.9, "r²SCAN-D4": 38.3, "LC-ωPBE-D3(BJ)": 54.2, "ωB97M-V in C-PCM": 27.4}, {"member": "peracetic acid, as an oxidant", "note": "Oxidation in several steps.", "ωB97M-V": 92.4, "PBE0-D3(BJ)": 82.7, "r²SCAN-D4": 66.4, "LC-ωPBE-D3(BJ)": 112.3, "ωB97M-V in C-PCM": 100.4}], "agreement": {"margin": 4.0, "all methods": {"on_each_member's_sign": {"agree": 7, "disagree": 0}, "on_each_pair's_order": {"agree": 13, "disagree": 6, "too_close_to_tell": 2}}, "PBE0-D3(BJ) against ωB97M-V": {"on_each_member's_sign": {"agree": 7, "disagree": 0}, "on_each_pair's_order": {"agree": 17, "disagree": 0, "too_close_to_tell": 4}, "mean_difference": 0.943, "mean_absolute_difference_as_percent_of_the_mean_size": 9.7, "mean_absolute_difference_in_changes_between_members_as_percent_of_their_mean_size": 37.1}, "r²SCAN-D4 against ωB97M-V": {"on_each_member's_sign": {"agree": 7, "disagree": 0}, "on_each_pair's_order": {"agree": 13, "disagree": 5, "too_close_to_tell": 3}, "mean_difference": -8.91, "mean_absolute_difference_as_percent_of_the_mean_size": 15.0, "mean_absolute_difference_in_changes_between_members_as_percent_of_their_mean_size": 67.2}, "LC-ωPBE-D3(BJ) against ωB97M-V": {"on_each_member's_sign": {"agree": 7, "disagree": 0}, "on_each_pair's_order": {"agree": 19, "disagree": 0, "too_close_to_tell": 2}, "mean_difference": 20.3, "mean_absolute_difference_as_percent_of_the_mean_size": 24.8, "mean_absolute_difference_in_changes_between_members_as_percent_of_their_mean_size": 13.7}, "ωB97M-V in C-PCM against ωB97M-V": {"on_each_member's_sign": {"agree": 7, "disagree": 0}, "on_each_pair's_order": {"agree": 19, "disagree": 0, "too_close_to_tell": 2}, "mean_difference": 3.64, "mean_absolute_difference_as_percent_of_the_mean_size": 10.6, "mean_absolute_difference_in_changes_between_members_as_percent_of_their_mean_size": 35.6}}}, {"quantity": "the path's highest free energy above the separate reactants at 25 °C, in kJ/mol", "methods_and_checks": ["Each cluster is a free molecule, whose name gives the bond that breaks after a dash, or as atoms 1 and 2 of its SMILES, and one step's rate isn't a film's etch rate. The functionals' values are def2-TZVPD single points by PySCF 2.15.1, in SMD water unless another continuum is named, on B3LYP-D4's structures, which a learned potential proposed, and with B3LYP-D4's vibrations. Any CCSD(T) is Psi4 1.11's DLPNO, with MP2's correction to the basis limit and ωB97M-V's solvation. The separate reactants are the cluster alone, and the etchant with its waters, each at 1 mol/L but for water, which is pure. Every method's barrier is along the path whose top is the lowest found by ωB97M-V, though it may start from a minimum beside that path, and every method's highest free energy is on that same path, which needn't be the lowest by the other methods. These calculations missed their check against measurements. ωB97M-V's barriers are 13 kJ/mol (17%) off on average for molecules in water, and order 49 of 53 clearly different pairs rightly, but its differences are about as far off as the measured ones are large. Against films' etch rates it's 27 kJ/mol (30%) off for Si, Ge and their compounds, and 44 (54%) too low for metals' oxides. It orders only 24 of 35 clear pairs of films rightly, and wrongly makes nitride faster than silica in dilute HF, and Ge slower than Si in H₂O₂.", {"for": ["H₂O₂, as an oxidant", "HO₂⁻, as an oxidant", "peracetic acid, as an oxidant"], "about": "In our oxidations by peroxides, ωB97M-V is on average 14 kJ/mol (about 12% of the barrier) above CCSD(T) at 100 highest saddles whose O–O is over 1.7 Å, by up to 49, but on average level with it at 292 shorter ones. So a barrier with a long O–O is probably too high, and its choice between two mechanisms with unlike O–O lengths is unreliable."}, {"for": ["H₂O₂, as an oxidant", "HO₂⁻, as an oxidant", "peracetic acid, as an oxidant"], "about": "The products' complex is the lowest oxidised form that was found, which may lie further steps beyond the last saddle."}], "members": [{"member": "water", "ωB97M-V": 108.0, "PBE0-D3(BJ)": 109.4, "r²SCAN-D4": 107.3, "LC-ωPBE-D3(BJ)": 122.9, "ωB97M-V in C-PCM": 120.9}, {"member": "HF", "ωB97M-V": 90.4, "PBE0-D3(BJ)": 94.7, "r²SCAN-D4": 92.0, "LC-ωPBE-D3(BJ)": 107.8, "ωB97M-V in C-PCM": 105.1}, {"member": "F⁻", "ωB97M-V": 64.5, "PBE0-D3(BJ)": 73.5, "r²SCAN-D4": 69.3, "LC-ωPBE-D3(BJ)": 89.8, "ωB97M-V in C-PCM": 58.1}, {"member": "HF₂⁻", "ωB97M-V": 80.0, "PBE0-D3(BJ)": 85.4, "r²SCAN-D4": 76.8, "LC-ωPBE-D3(BJ)": 103.0, "ωB97M-V in C-PCM": 74.2}, {"member": "H₂O₂, as an oxidant", "ωB97M-V": 105.9, "PBE0-D3(BJ)": 91.1, "r²SCAN-D4": 61.6, "LC-ωPBE-D3(BJ)": 126.4, "ωB97M-V in C-PCM": 113.5}, {"member": "HO₂⁻, as an oxidant", "ωB97M-V": 30.6, "PBE0-D3(BJ)": 36.5, "r²SCAN-D4": 28.3, "LC-ωPBE-D3(BJ)": 53.9, "ωB97M-V in C-PCM": 21.1}, {"member": "peracetic acid, as an oxidant", "ωB97M-V": 92.4, "PBE0-D3(BJ)": 82.7, "r²SCAN-D4": 66.4, "LC-ωPBE-D3(BJ)": 112.3, "ωB97M-V in C-PCM": 100.4}], "agreement": {"margin": 4.0, "all methods": {"on_each_member's_sign": {"agree": 7, "disagree": 0}, "on_each_pair's_order": {"agree": 13, "disagree": 6, "too_close_to_tell": 2}}, "PBE0-D3(BJ) against ωB97M-V": {"on_each_member's_sign": {"agree": 7, "disagree": 0}, "on_each_pair's_order": {"agree": 17, "disagree": 0, "too_close_to_tell": 4}, "mean_difference": 0.214, "mean_absolute_difference_as_percent_of_the_mean_size": 8.8, "mean_absolute_difference_in_changes_between_members_as_percent_of_their_mean_size": 32.6}, "r²SCAN-D4 against ωB97M-V": {"on_each_member's_sign": {"agree": 7, "disagree": 0}, "on_each_pair's_order": {"agree": 13, "disagree": 5, "too_close_to_tell": 3}, "mean_difference": -10.0, "mean_absolute_difference_as_percent_of_the_mean_size": 14.5, "mean_absolute_difference_in_changes_between_members_as_percent_of_their_mean_size": 62.6}, "LC-ωPBE-D3(BJ) against ωB97M-V": {"on_each_member's_sign": {"agree": 7, "disagree": 0}, "on_each_pair's_order": {"agree": 19, "disagree": 0, "too_close_to_tell": 2}, "mean_difference": 20.6, "mean_absolute_difference_as_percent_of_the_mean_size": 25.2, "mean_absolute_difference_in_changes_between_members_as_percent_of_their_mean_size": 14.1}, "ωB97M-V in C-PCM against ωB97M-V": {"on_each_member's_sign": {"agree": 7, "disagree": 0}, "on_each_pair's_order": {"agree": 19, "disagree": 0, "too_close_to_tell": 2}, "mean_difference": 3.07, "mean_absolute_difference_as_percent_of_the_mean_size": 11.4, "mean_absolute_difference_in_changes_between_members_as_percent_of_their_mean_size": 38.2}}}, {"quantity": "the free energy of the whole reaction with the neutral reagent, between separate molecules with no explicit water at 25 °C, in kJ/mol", "methods_and_checks": ["Each cluster is a free molecule, whose name gives the bond that breaks after a dash, or as atoms 1 and 2 of its SMILES, and one step's rate isn't a film's etch rate. The functionals' values are def2-TZVPD single points by PySCF 2.15.1, in SMD water unless another continuum is named, on B3LYP-D4's structures, which a learned potential proposed, and with B3LYP-D4's vibrations. Any CCSD(T) is Psi4 1.11's DLPNO, with MP2's correction to the basis limit and ωB97M-V's solvation. The separate reactants are the cluster alone, and the etchant with its waters, each at 1 mol/L but for water, which is pure.", "Against eight measured equilibria, ωB97M-V's net reactions are 28 kJ/mol (109%) too favourable for the four in which HF replaces a borate's OH, and 6 (47%) off on average for the rest.", {"for": ["HF"], "about": "Against the NBS tables (Wagman et al., J. Phys. Chem. Ref. Data 11, Suppl. 2, 1982), ωB97M-V in SMD hydrates a lone HF 14 kJ/mol (43%) too weakly, and a water 4 kJ/mol (16%) too strongly, which by itself makes the side with HF too high."}], "members": [{"member": "water", "ωB97M-V": -101.6, "PBE0-D3(BJ)": -78.7, "r²SCAN-D4": -93.1, "LC-ωPBE-D3(BJ)": -86.8, "CCSD(T)": -95.2, "ωB97M-V in C-PCM": -105.8}, {"member": "HF", "ωB97M-V": -135.4, "PBE0-D3(BJ)": -110.3, "r²SCAN-D4": -128.3, "LC-ωPBE-D3(BJ)": -119.0, "CCSD(T)": -128.2, "ωB97M-V in C-PCM": -136.0}, {"member": "H₂O₂, as an oxidant", "ωB97M-V": -518.7, "PBE0-D3(BJ)": -490.8, "r²SCAN-D4": -505.3, "LC-ωPBE-D3(BJ)": -507.4, "CCSD(T)": -527.3, "ωB97M-V in C-PCM": -520.9}, {"member": "peracetic acid, as an oxidant", "ωB97M-V": -522.1, "PBE0-D3(BJ)": -491.8, "r²SCAN-D4": -499.1, "LC-ωPBE-D3(BJ)": -511.8, "CCSD(T)": -527.9, "ωB97M-V in C-PCM": -522.3}], "agreement": {"margin": 4.0, "all methods": {"on_each_member's_sign": {"agree": 4, "disagree": 0}, "on_each_pair's_order": {"agree": 5, "disagree": 1}}, "PBE0-D3(BJ) against ωB97M-V": {"on_each_member's_sign": {"agree": 4, "disagree": 0}, "on_each_pair's_order": {"agree": 5, "disagree": 0, "too_close_to_tell": 1}, "mean_difference": 26.6, "mean_absolute_difference_as_percent_of_the_mean_size": 8.3, "mean_absolute_difference_in_changes_between_members_as_percent_of_their_mean_size": 1.5}, "r²SCAN-D4 against ωB97M-V": {"on_each_member's_sign": {"agree": 4, "disagree": 0}, "on_each_pair's_order": {"agree": 5, "disagree": 0, "too_close_to_tell": 1}, "mean_difference": 13.0, "mean_absolute_difference_as_percent_of_the_mean_size": 4.1, "mean_absolute_difference_in_changes_between_members_as_percent_of_their_mean_size": 3.2}, "LC-ωPBE-D3(BJ) against ωB97M-V": {"on_each_member's_sign": {"agree": 4, "disagree": 0}, "on_each_pair's_order": {"agree": 5, "disagree": 0, "too_close_to_tell": 1}, "mean_difference": 13.2, "mean_absolute_difference_as_percent_of_the_mean_size": 4.1, "mean_absolute_difference_in_changes_between_members_as_percent_of_their_mean_size": 1.3}, "CCSD(T) against ωB97M-V": {"on_each_member's_sign": {"agree": 4, "disagree": 0}, "on_each_pair's_order": {"agree": 5, "disagree": 0, "too_close_to_tell": 1}, "mean_difference": -0.2, "mean_absolute_difference_as_percent_of_the_mean_size": 2.2, "mean_absolute_difference_in_changes_between_members_as_percent_of_their_mean_size": 3.6}, "ωB97M-V in C-PCM against ωB97M-V": {"on_each_member's_sign": {"agree": 4, "disagree": 0}, "on_each_pair's_order": {"agree": 5, "disagree": 0, "too_close_to_tell": 1}, "mean_difference": -1.8, "mean_absolute_difference_as_percent_of_the_mean_size": 0.6, "mean_absolute_difference_in_changes_between_members_as_percent_of_their_mean_size": 0.8}}}]}